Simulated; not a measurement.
{"formula": "LaAl2B28", "space_group": "P1", "property": "band gap under pressure", "method": {"name": "r²SCAN, from cells of slightly less and more volume with the shape and atoms relaxed, at 0 K", "program": "dft", "known_error": "In our tests of r²SCAN on nine mostly stiff crystals without moments, the gap's dE/d ln V was on average 1.0 eV from the measured one and its dE/dP 7 meV per GPa, though a soft crystal's error per GPa can be many times that."}, "caution": "The crystal's structure or ground state is in some doubt; see the notes after the results.", "structure": {"cell": {"a": 7.291, "b": 7.322, "c": 10.969, "alpha": 103.92, "beta": 100.26, "gamma": 111.17}, "sites": [["La", "1a", -0.0025, -0.0004, 0.0008], ["La", "1a", 0.2043, 0.4865, 0.2861], ["Al", "1a", 0.5685, 0.1927, 0.6247], ["Al", "1a", 0.5971, 0.4845, 0.8839], ["Al", "1a", 0.6184, 0.7698, 0.1554], ["Al", "1a", 0.9511, 0.463, 0.5143], ["B", "1a", 0.2031, 0.6028, 0.7785], ["B", "1a", 0.204, 0.2565, 0.4447], ["B", "1a", 0.2017, 0.0981, 0.2818], ["B", "1a", 0.2059, 0.7592, 0.9397], ["B", "1a", 0.2205, 0.1165, 0.5551], ["B", "1a", 0.2212, 0.3683, 0.8017], ["B", "1a", 0.2252, 0.6197, 0.0566], ["B", "1a", 0.2269, 0.8727, 0.3055], ["B", "1a", 0.2315, 0.3752, 0.9713], ["B", "1a", 0.2362, 0.8744, 0.4721], ["B", "1a", 0.351, 0.6105, 0.9334], ["B", "1a", 0.3566, 0.1131, 0.4313], ["B", "1a", 0.3704, 0.2845, 0.7143], ["B", "1a", 0.3772, 0.6862, 0.6901], ["B", "1a", 0.3856, 0.526, 0.5354], ["B", "1a", 0.3817, 0.0257, 0.0301], ["B", "1a", 0.3808, 0.1873, 0.1919], ["B", "1a", 0.3803, 0.799, 0.2184], ["B", "1a", 0.4017, 0.2889, 0.0564], ["B", "1a", 0.4059, 0.7898, 0.5568], ["B", "1a", 0.5214, 0.5278, 0.6842], ["B", "1a", 0.517, 0.0285, 0.1866], ["B", "1a", 0.5608, 0.1953, 0.9718], ["B", "1a", 0.5629, 0.9462, 0.725], ["B", "1a", 0.5646, 0.4494, 0.227], ["B", "1a", 0.5743, 0.7014, 0.4787], ["B", "1a", 0.5708, 0.1852, 0.814], ["B", "1a", 0.5826, 0.6985, 0.3202], ["B", "1a", 0.6108, 0.7837, 0.9632], ["B", "1a", 0.6294, 0.7778, 0.8023], ["B", "1a", 0.625, 0.286, 0.4648], ["B", "1a", 0.6292, 0.0297, 0.0546], ["B", "1a", 0.6433, 0.5326, 0.5578], ["B", "1a", 0.6305, 0.2779, 0.3068], ["B", "1a", 0.6741, 0.4461, 0.0949], ["B", "1a", 0.6865, 0.9506, 0.5956], ["B", "1a", 0.7911, 0.1854, 0.224], ["B", "1a", 0.8026, 0.6939, 0.7257], ["B", "1a", 0.821, 0.6779, 0.0676], ["B", "1a", 0.8133, 0.452, 0.2508], ["B", "1a", 0.8149, 0.2903, 0.0888], ["B", "1a", 0.8216, 0.9531, 0.7468], ["B", "1a", 0.8221, 0.1867, 0.5631], ["B", "1a", 0.8287, 0.7932, 0.5913], ["B", "1a", 0.8429, 0.3659, 0.8445], ["B", "1a", 0.8444, 0.8651, 0.3507], ["B", "1a", 0.9625, 0.1003, 0.3093], ["B", "1a", 0.9687, 0.6086, 0.8088], ["B", "1a", 0.9731, 0.106, 0.4777], ["B", "1a", 0.9757, 0.6048, 0.9753], ["B", "1a", 0.9748, 0.3633, 0.7234], ["B", "1a", 0.9765, 0.8585, 0.2279], ["B", "1a", 0.9944, 0.2211, 0.8357], ["B", "1a", 0.9948, 0.3805, 0.9985], ["B", "1a", 0.9934, 0.7207, 0.3408], ["B", "1a", 0.9985, 0.8759, 0.5016]], "relaxed_in": "r²SCAN", "starting_structure": "a guess, made by putting other elements into another crystal's structure, and relaxing or resizing it with learned potentials"}, "values": {"gap_slope_with_pressure_meV_per_GPa": -12.8, "gap_slope_with_log_volume_eV": 2.49, "least_direct_gap_slope_with_log_volume_eV": null, "hydrostatic_bulk_modulus_GPa": 194}, "ground_state": {"method": "r²SCAN", "program": "dft", "energy_above_hull_meV_per_atom": 15, "band_gap_eV": 0.1, "magnetic_order": "none"}, "notes_on_the_results": {"notes": ["With 1% less and more volume (steps of 0.01 in ln V), and the shape and atoms relaxed, the pressure changes by +1.98 and −1.90 GPa, which is a bulk modulus of 194 GPa. Each 1% of volume changes a by 0.34%, b by 0.36% and c by 0.31%, and the angles too.", "The r²SCAN gap changes by −24 meV when squeezed and by +25 meV when stretched, so dE/d ln V is 2.49 eV and dE/dP is −12.8 meV per GPa.", "The least direct gap is given no slope, since the cell folds the bands of a smaller one.", "The remaining notes are on the crystal's structure and ground state.", "The crystal's relaxation moved far from the starting structure.", "In r²SCAN, a gap as narrow as this crystal's is often half the real one, or less."]}, "run_times": {"this_property": ["r²SCAN relaxation in a fixed cell, 9 runs (62 atoms, 75 k-points): from 86 s (3 steps) to 3.8 min (7 steps) on 16 vCPUs (Intel Xeon), summing to 23 min.", "r²SCAN single point with band energies, 3 runs (62 atoms, 60 k-points, bands at 193 k-points): 1.7 to 3.3 min each on 16 vCPUs (Intel Xeon), summing to 7.9 min.", "Together these used 8.3 vCPU-hours."]}}